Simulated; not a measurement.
{"step": "Ni(iPr-dad)2* → Ni(iPr-dad)* + iPr-dad*", "abbreviations": {"iPr-dad": "1,4-diisopropyl-1,4-diazabutadiene, C8H16N2"}, "face": "Ni₂Al₃(10-11)", "about": "Part of a network of reactions for the thermal atomic layer deposition of Ni2Al3 on itself. The slab was cut from the crystal at rev-vdW-DF2's lattice (a = 4.023, c = 4.895 Å), and is 8.5 Å thick, with its lowest 56% of atoms held and Al outermost. In rev-vdW-DF2 it had the lowest surface energy of 27 endings of 9 low-index faces that aren't polar, each in its smallest cell, at chemical potentials midway between those of the film's equilibria with its two neighbouring solids. In rev-vdW-DF2's tests of this slab with Cl, CO and an adatom, a finer k-mesh than the energies' moved an energy of adsorption by up to 0.01 eV (0.9%), a wider cell (where the site was the same) by 0.01 eV (0.9%), and more held layers by 0.04 eV (2.9%), where the percentages are of those energies' mean size.", "method": "Plane-wave PAW DFT in our DFT code. rev-vdW-DF2 made the structures and vibrations, from starts that learned potentials proposed, and r²SCAN+rVV10, optB88-vdW and RPBE are single points on those structures. optB88-vdW is close kin to rev-vdW-DF2, so their agreement shows little, and RPBE has no dispersion, so it binds large fragments too weakly. A star marks what is adsorbed. Each fragment is alone in its cell on a clean face, where a film that grows is crowded and rough. Energies are electronic, with no zero-point energy unless they say so. The slab is Al96Ni48, with its lowest 80 atoms held, in a cell of 1.93 nm² by 30 Å, with a dipole correction. Its k-mesh is 2×2 shifted for structures and 3×3 for energies, which are extrapolated from a Gaussian smearing of 0.2 eV. Each energy had a search for lower electronic states. rev-vdW-DF2's also tested for a magnet, and the other methods have spin only where it found one. Wavenumbers are with the slab held still, so by the reduced mass the stretch of a bond to one of its atoms is too low, by up to about half where that atom is much the lighter. Reactants and products are each at their lowest found, and apart, from runs that aren't among those timed here. For a metal complex that any cycle doses, a whole silane, H2, O2, O3 and N2O, that is only among the forms in which it lands from the gas. Free molecules and solids were relaxed in rev-vdW-DF2 too, in cells and meshes of their own, and each method has one cutoff for them and the slab. Atoms count as bonded within 1.22 times the sum of their covalent radii plus 0.1 Å, and hollows of different stacking aren't told apart.", "search": "The learned potential PET-MAD began 64 scans, and refined the lowest. Another learned potential climbed from 32 copies of the lowest tops. DFT tried 4 of the lowest paths, and a lower one may exist. Moves between sites and conformers are taken to be faster than the step. One calculator jumped between all these structures, which is the likely cause of any warning on its trajectory's energy.", "known_errors": ["Against 15 barriers of small molecules on Ru, Rh, Ir and NiAl, derived from measurements (three are those of functionals that match molecular beams, one of them RPBE), the mean absolute error was 0.41 eV (46% of the mean size) in rev-vdW-DF2, 0.50 (55%) in r²SCAN+rVV10, 0.35 (39%) in optB88-vdW and 0.16 (18%) in RPBE. On average rev-vdW-DF2 put the 7 from the gas 0.56 eV (77%) too low, the 5 splittings on the surface 0.29 eV (31%) too low and the 3 recombinations 0.28 eV (22%) too high. In rev-vdW-DF2, 29 differences between them of over 0.2 eV (0.87 on average) were 58% off, and 86% had the right sign. So rev-vdW-DF2 missed our pass mark (0.2 eV and 25%, with differences under 50% off and 85% right in sign). RPBE met it. Trends between faces are barely tested. No measured case had a halogen, a precursor or a large ligand, or was on Mo or a silicide.", "In all 26 whole reactions that were checked against tabulated enthalpies (of metal halides, carbonyls and RuO₄), all four methods put the way from the gaseous precursor to the film too far uphill, by a mean 1.6 to 1.9 eV a molecule (47% to 57% of the mean size). Their spread doesn't show this error, and how it's shared among the steps is unknown.", "A random 162 steps were searched again on PET-MAD alone, about three times as hard and from another seed. In rev-vdW-DF2 its top was over 0.1 eV lower (about 14% of a typical barrier) in 24, and that much higher in 11. Only 10 of the lower ones were converged saddles that lead to the products, and those were at most 0.5 eV lower.", "As a test of the program alone, VASP made r²SCAN+rVV10 single points on the same structures for 1099 steps of smaller fragments without spin. Its barriers differed from our DFT code's by a mean 0.004 eV (0.6% of their mean size), and by at most 0.03."], "outcome": "On the lowest proposed path DFT couldn't converge this step's saddle, so the barrier is only an estimate, which may be too high or too low. The top is no stationary point: DFT relaxed it with its reacting coordinates held where PET-MAD's path was highest, and with springs on any other bond within the adsorbate that was about to part. Its distances from the slab were held too, as a first relaxation slid away from that point or was otherwise unsound. ", "reaction_energy_eV": {"rev-vdW-DF2": -4.15, "r²SCAN+rVV10": -4.18, "optB88-vdW": -4.09, "RPBE": -4.11, "range": "0.09 eV, 2% of their mean size (0.09 eV without RPBE)", "signs": "agree"}, "in_rev-vdW-DF2": {"apart": {"Ni(iPr-dad)2*": "Ni to 1 Al; N to 1 Al (×2); C to 1 Al", "Ni(iPr-dad)*": "Ni to 4 Al; C to 1 Al; N to 2 Al", "iPr-dad*": "N to 2 Al (×2)"}, "at_the_top": {"bonds_to_the_slab_Å": {"C41–Al(s)": [2.1], "N43–Al(s)": [1.9]}, "own_bonds_Å": {"C2–C6": 1.53, "C6–C8": 1.53, "Ni1–N12": 1.92, "C6–N12": 1.47, "N12–C13": 1.33, "C13–C15": 1.41, "Ni1–N17": 1.9, "C15–N17": 1.33, "N17–C18": 1.47, "C18–C20": 1.53, "C18–C24": 1.53, "C28–C32": 1.53, "C32–C34": 1.53, "Ni1–N38": 1.94, "C32–N38": 1.49, "N38–C39": 1.31, "C39–C41": 1.45, "C41–N43": 1.45, "N43–C44": 1.49, "C44–C46": 1.52, "C44–C50": 1.53}, "bader_charge_e": -1.28, "bader_charges_e": {"Ni1": 0.71, "C2": 0.02, "C6": 0.35, "C8": 0.03, "N12": -1.06, "C13": 0.49, "C15": 0.49, "N17": -1.07, "C18": 0.35, "C20": 0.01, "C24": 0.01, "C28": 0.01, "C32": 0.34, "C34": 0.01, "N38": -1.15, "C39": 0.55, "C41": -0.18, "N43": -1.29, "C44": 0.33, "C46": 0.01, "C50": 0.02}, "work_function_eV": {"clean": 3.88, "with_it": 3.2}, "moment_of_the_cell_μB": 1.25, "largest_move_of_a_slab_atom_Å": 0.46}}, "doubts": ["Some of these results are doubtful; see the notes after them."], "notes_on_the_results": {"doubts": ["iPr-dad* moves an atom of the slab by 0.76 Å, so it doesn't simply lie on the face as that was cut.", "The top has a moment in r²SCAN+rVV10 that differs from rev-vdW-DF2's by over 2 μB, so that energy may include the slab's own magnetism."]}, "run_times": ["a search for a fragment's poses with the learned potential PET-MAD (197 atoms): 2,144 s on 16 vCPUs (Intel Xeon).", "a search for a step's saddles with the learned potential PET-MAD (197 atoms): 9,805 s on 16 vCPUs (AMD EPYC).", "rev-vdW-DF2 search for a saddle and its ends in our DFT code, with the learned potential PET-MAD choosing the steps (197 atoms): 16,617 s on 16 vCPUs (AMD EPYC).", "rev-vdW-DF2 relaxation of a slab in our DFT code (144 atoms): 128 s on 16 vCPUs (Intel Xeon).", "a run of our DFT code that needed more memory (144 atoms): 572 s on 16 vCPUs (Intel Xeon).", "rev-vdW-DF2 single point on a slab in our DFT code, with a search for lower electronic states, 2 runs (144 to 197 atoms): 354 to 515 s each on 32 vCPUs (AMD EPYC).", "r²SCAN+rVV10 single point on a slab in our DFT code, with a search for lower electronic states (144 atoms): 364 s on 16 vCPUs (Intel Xeon).", "optB88-vdW single point on a slab in our DFT code, with a search for lower electronic states (144 atoms): 301 s on 16 vCPUs (Intel Xeon).", "RPBE single point on a slab in our DFT code, with a search for lower electronic states (144 atoms): 268 s on 16 vCPUs (Intel Xeon).", "rev-vdW-DF2 single point on a slab in our DFT code, with a search for lower electronic states (144 atoms): 91 s on 16 vCPUs (Intel Xeon).", "searches for saddles and their ends with a learned potential, and not DFT (197 atoms): 15 s on one shared H100.", "rev-vdW-DF2 relaxation of a held top in our DFT code, with the learned potential PET-MAD choosing the steps (197 atoms): 322 s on 16 vCPUs (AMD EPYC).", "r²SCAN+rVV10 single point on a slab in our DFT code, with a search for lower electronic states (197 atoms): 1,201 s on 32 vCPUs (AMD EPYC).", "optB88-vdW single point on a slab in our DFT code, with a search for lower electronic states (197 atoms): 202 s on 32 vCPUs (AMD EPYC).", "RPBE single point on a slab in our DFT code, with a search for lower electronic states (197 atoms): 208 s on 32 vCPUs (AMD EPYC).", "rev-vdW-DF2 force constants of an adsorbate by finite differences in our DFT code, 9 runs (197 atoms): 1,604 to 7,671 s each on 16 vCPUs (AMD EPYC, Intel Xeon)."]}